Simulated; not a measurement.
{"formula": "Tl2NiPu3O12", "space_group": "P-1", "property": "orbital make-up of the electronic states", "method": {"name": "r²SCAN+U (U = 2.4 eV on Ni and 1 eV on Pu), with Löwdin's projections of the states", "program": "dft", "known_error": "We haven't tested it with a U on an f shell, and without a U another choice of orbitals often changes a share by 10 to 60% of itself, and typically moves a centre by 0.1 eV, or by 0.3 for an early metal's d and 0.7 for a metal's p."}, "notes": ["The DFT code projects the states on free atoms' orbitals, made orthogonal by Löwdin's method, and our own script averages over energy, so counts and shares are approximate.", "A shell's centre is the mean energy of the middle 80% of its filled states, over all its element's atoms, and its marks are the means around their 10% and 90% points. Its count includes its share of the bonds, so a formally empty shell has one too.", "What a shell has below the lowest energy that is counted, as in the 2s bands of N, O and F, is left out, so its count can be short.", "Energies are from the valence-band top, and states are counted down to −12 eV, or −17 for Tl 6s. A shell may have gaps between its marks, so its centre is a mean and needn't be a level. Weight in a distant band can pull a mark far out, and the centre too.", "The U lowers the filled states of the shell that it acts on and raises the empty ones, so these figures depend on its size.", "In reality the 5f states of Pu are much changed by spin–orbit coupling and by correlation, which are left out, so their figures are only a rough guide.", "The shares of the highest filled and the lowest empty state are means over any states that are degenerate with them. Those within 0.3 eV can differ, since a flatter band nearby can outweigh that state.", "The rest of the states lies in shells that aren't named, such as most elements' outer s, or in no orbital, as between the atoms. Most metals' empty p shells aren't projected on, so their neighbours' counts and shares take in part of that weight.", "The d shell of Pu is wide enough to take in part of the neighbours' states, so its weight in the filled states can be too high.", "These states are calculated without spin–orbit coupling, which would split Tl 6p.", "The remaining notes are on the crystal's structure and ground state.", "In our tests on oxides, the gap in r²SCAN with a U missed measured ones by 0.5 eV on average, and was about as often too wide as too narrow.", "With spin–orbit coupling a gap in r²SCAN+U is usually too narrow, so it needn't be nearer the real one than the gap without.", "r²SCAN+U can choose the wrong magnetic order, or give one to a crystal that really has none.", "With a U, an order of the d orbitals can distort a crystal far more than it really does."], "caution": "The crystal's structure or ground state is in some doubt; see the notes after the results.", "values": {"filled_shells": {"Tl 6s": {"electrons_per_atom": 1.8, "centre_eV": -3.4, "lower_mark_eV": -5.3, "upper_mark_eV": -1.6}, "Tl 6p": {"electrons_per_atom": 0.3, "centre_eV": -2.95, "lower_mark_eV": -4.9, "upper_mark_eV": -1.0}, "Ni 3d": {"electrons_per_atom": 8.1, "centre_eV": -3.14, "lower_mark_eV": -5.6, "upper_mark_eV": -1.4}, "Pu 6d": {"electrons_per_atom": 1.6, "centre_eV": -3.98, "lower_mark_eV": -5.3, "upper_mark_eV": -2.3}, "Pu 5f": {"electrons_per_atom": 4.8, "centre_eV": -2.28, "lower_mark_eV": -3.9, "upper_mark_eV": -0.9}, "O 2p": {"electrons_per_atom": 4.4, "centre_eV": -2.85, "lower_mark_eV": -4.9, "upper_mark_eV": -1.0}}, "shares_within_0.3_eV_of_the_valence_band_top_percent": {"O 2p": 54, "Pu 5f": 39, "Ni 3d": 1, "Tl 6p": 1, "Tl 6s": 1, "Pu 6d": 1, "the rest": 3}, "shares_within_0.3_eV_of_the_conduction_band_bottom_percent": {"Pu 5f": 79, "O 2p": 16, "Tl 6p": 1, "Pu 6d": 1, "the rest": 3}, "shares_of_the_highest_filled_state_percent": {"O 2p": 62, "Pu 5f": 32, "Ni 3d": 2, "Tl 6p": 1, "Tl 6s": 1, "the rest": 3}, "shares_of_the_lowest_empty_state_percent": {"Pu 5f": 82, "O 2p": 12, "Pu 6d": 1, "the rest": 4}, "other_spins_edge_below_the_valence_band_top_eV": 0.31, "other_spins_edge_above_the_conduction_band_bottom_eV": 0.33, "top_and_bottom_have_opposite_spins": false}, "structure": {"cell": {"a": 7.262, "b": 7.299, "c": 7.357, "alpha": 65.48, "beta": 64.8, "gamma": 65.01}, "sites": [["Tl", "2i", 0.3463, 0.3071, 0.4942], ["Ni", "1a", 0, 0, 0], ["Pu", "1b", 0, 0, 0.5], ["Pu", "1c", 0, 0.5, 0], ["Pu", "1d", 0.5, 0, 0], ["O", "2i", 0.0483, 0.7016, 0.6608], ["O", "2i", 0.0537, 0.6868, 0.0663], ["O", "2i", 0.063, 0.0541, 0.6928], ["O", "2i", 0.2985, 0.3496, 0.9194], ["O", "2i", 0.3152, 0.9407, 0.9384], ["O", "2i", 0.3382, 0.9329, 0.3237]], "relaxed_in": "r²SCAN+U (U = 2.4 eV on Ni and 1 eV on Pu)", "starting_structure": "a calculated one from the Alexandria database"}, "ground_state": {"method": "r²SCAN+U", "program": "dft", "energy_above_hull_meV_per_atom": 212, "magnetic_order": "ferromagnetic"}, "notes_on_the_results": {"notes": ["The remaining notes are on the crystal's structure and ground state.", "The crystal's relaxation began in space group R-3m with 18 atoms in the primitive cell, and didn't keep that symmetry.", "The ground state's moments on plutonium are the spins alone, without the orbital moments that spin–orbit coupling brings. The real moments on plutonium, and their order, may be quite different, or they may vanish.", "The electrons with a U may settle in several states, and this is the lowest that a search found in this cell."]}, "run_times": {"this_property": ["r²SCAN+U single point with density of states (18 atoms, 4×4×4 k-mesh, 9×9×9 k-mesh for the density of states, spin-polarised): 2.3 min on 16 vCPUs (AMD EPYC)."]}}